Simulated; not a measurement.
{"formula": "Y3RuIn2", "space_group": "Cmmm", "property": "relaxed structure and formation energy", "method": {"name": "r²SCAN", "program": "dft", "known_error": "On alloys and other crystals with few anions or none in our tests, it missed measured formation enthalpies by 0.05 eV per atom and volumes by 1.5% on average. Its competing phases and elements may have used any of our builds. Put on one zero, their energies agreed within 0.13 meV per atom in nine of ten, but about one magnetic run in fifty ended in another state."}, "notes": ["A learned potential took the relaxation's first steps, and DFT finished it. No distortion of lower symmetry was looked for, except any that an order of spins or orbitals brings, so the crystal may be unstable against one.", "The hull is built from a list of measured and predicted phases of these elements, in the same method. Most of those were relaxed by a learned potential and then loosely by DFT, which in a few left the potential's cell as it was.", "In our tests the cohesive energies of 22 transition metals missed by 0.4 eV per atom on average, and a compound carries its elements' errors in proportion.", "The states at the Fermi level are averaged over about 0.1 eV.", "A label such as Y1 counts that element's sites, in the structure's order.", "The formation energy is relative to hcp Y (ferromagnetic in r²SCAN, unlike the real metal; the moments lower that metal by about 40 meV per Y atom), hcp Ru and tetragonal In.", "Our list of phases has no other structure of this formula, so none was compared."], "values": {"formation_energy_eV_per_atom": -0.533, "energy_above_hull_meV_per_atom": 30, "cohesive_energy_eV_per_atom": 4.44, "band_gap_eV": 0.0, "states_at_fermi_level_per_eV_per_atom": 0.41, "unenhanced_sommerfeld_coefficient_mJ_per_K2_per_mol_of_atoms": 0.98, "density_g_per_cm3": 6.86, "volume_Å3_per_atom": 24.1, "magnetic_order": "none", "dimensions_of_bonding": 3, "is_polar": false, "nearest_neighbours_Å": {"Y–Ru": 2.98, "Y–In": 3.09}, "neighbours": {"Y1": "2 Ru at 3.03 Å, 6 In (2 at 3.09, 2 at 3.19 and 2 at 3.23 Å) and 5 Y (1 at 3.51 and 4 at 3.68 Å)", "Y2": "3 Ru (1 at 2.98 and 2 at 3.05 Å), 5 In at 3.13 to 3.36 Å and 5 Y (1 at 3.35, 2 at 3.42 and 2 at 3.68 Å)", "Ru": "8 Y (2 at 2.98, 2 at 3.03 and 4 at 3.05 Å) and 2 In at 3.54 Å", "In1": "8 Y (4 at 3.09 and 4 at 3.13 Å) and 4 Ru at 3.54 Å", "In2": "8 Y (4 at 3.23 and 4 at 3.36 Å) and 4 In at 3.56 Å", "In3": "8 Y (2 at 3.19, 2 at 3.21 and 4 at 3.28 Å) and 4 In (2 at 3.56 and 2 at 3.64 Å)"}, "shortest_distances_of_other_pairs_Å": {"Ru–Ru": 3.68}, "lowest_mixture_of_other_formulas": [{"formula": "Y2RuIn", "space_group": "P4/mmm", "share_of_atoms": 0.444, "formation_energy_eV_per_atom": -0.523, "structure_is_by_analogy": true}, {"formula": "Y16Ru5In14", "space_group": "P2/m", "share_of_atoms": 0.389, "formation_energy_eV_per_atom": -0.598, "structure_is_by_analogy": true}, {"formula": "Y3In2", "space_group": "I4/mcm", "share_of_atoms": 0.167, "formation_energy_eV_per_atom": -0.592, "structure_is_by_analogy": true}], "energy_above_that_mixture_meV_per_atom": 30}, "structure": {"cell": {"a": 5.092, "b": 15.172, "c": 7.486}, "sites": [["Y", "4k", 0, 0, 0.2344], ["Y", "8n", 0, 0.3254, 0.2236], ["Ru", "4i", 0, 0.1625, 0], ["In", "2b", 0.5, 0, 0], ["In", "2c", 0.5, 0, 0.5], ["In", "4j", 0, 0.164, 0.5]], "relaxed_in": "r²SCAN", "before_relaxation": {"source": "a calculated one from the Alexandria database", "space_group": "Cmmm", "cell": {"a": 5.112, "b": 15.254, "c": 7.495}, "sites": [["Y", "4k", 0, 0, 0.2348], ["Y", "8n", 0, 0.3253, 0.2238], ["Ru", "4i", 0, 0.1616, 0], ["In", "2b", 0.5, 0, 0], ["In", "2c", 0.5, 0, 0.5], ["In", "4j", 0, 0.164, 0.5]]}}, "notes_on_the_results": {"notes": ["No lower state came from starting with parallel or opposed spins."]}, "run_times": {"relaxation_and_ground_state": ["The learned potential PET-MAD, first guess at the structure, which DFT may not use (12 atoms): 11 s on 4 vCPUs (AMD EPYC).", "r²SCAN single point, 4 runs (12 atoms): from 13 s (160 k-points, light settings) to 24 s (45 k-points, spin-polarised) on 4 vCPUs (AMD EPYC), summing to 70 s.", "r²SCAN single point, 9 runs: from 9 s (12 atoms, 320 k-points) to 72 s (24 atoms, 72 k-points, spin-polarised, light settings) on 16 vCPUs (AMD EPYC), summing to 3.4 min.", "r²SCAN relaxation (12 atoms, 144 k-points, 5 steps): 12 s on 16 vCPUs (AMD EPYC).", "r²SCAN single point with band energies (12 atoms, 160 k-points, bands at 152 k-points): 12 s on 16 vCPUs (AMD EPYC).", "Together these used 66 vCPU-minutes."]}}